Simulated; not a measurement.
{"formula": "Mn5Fe5Si2C2", "space_group": "Cmcm", "property": "relaxed structure and formation energy", "method": {"name": "r²SCAN", "program": "dft", "known_error": "On magnetic metals in our tests, it missed measured formation enthalpies by 0.08 eV per atom and volumes by 2% on average. Its competing phases and elements may have used any of our builds. Put on one zero, their energies agreed within 0.13 meV per atom in nine of ten, but about one magnetic run in fifty ended in another state."}, "notes": ["The hull is built from a list of measured and predicted phases of these elements, in the same method. Most of those were relaxed by a learned potential and then loosely by DFT, which in a few left the potential's cell as it was.", "In our tests the cohesive energies of 22 transition metals missed by 0.4 eV per atom on average, and a compound carries its elements' errors in proportion.", "The states at the Fermi level are averaged over about 0.1 eV.", "A label such as Mn1 counts that element's sites, in the structure's order.", "r²SCAN puts the magnetic metals Cr, Fe and Co too low in energy beside many of their compounds, so one that has been made can seem unstable, most of all where that element is among its competing phases. In our tests, the formation energies of CoSb, Co₂P, Zr₂Co, HfCo₂, FeGe, FeSi and Cr₃Si lay about 0.1 to 0.2 eV per atom above measured ones, but those of Pt's alloys with Cr or Fe (CrPt₃, FePt, FePt₃ and Fe₃Pt) lay about as far below.", "r²SCAN can give a metal moments that are too large, or that the real one lacks, and can choose the wrong order.", "r²SCAN's large moments on Mn made several metals' volumes over 5% too large in our tests."], "values": {"formation_energy_eV_per_atom": -0.14, "energy_above_hull_meV_per_atom": 38, "cohesive_energy_eV_per_atom": 4.71, "band_gap_eV": 0.0, "states_at_fermi_level_per_eV_per_atom": 0.46, "unenhanced_sommerfeld_coefficient_mJ_per_K2_per_mol_of_atoms": 1.09, "density_g_per_cm3": 6.85, "volume_Å3_per_atom": 10.99, "magnetic_order": "ferrimagnetic", "kind_of_order_is_decided_in_this_method": true, "net_moment_μB_per_formula_unit": 18.33, "dimensions_of_bonding": 3, "is_polar": false, "nearest_neighbours_Å": {"Fe–C": 2.0, "Mn–C": 2.06, "Fe–Si": 2.33, "Mn–Fe": 2.57}, "neighbours": {"Mn1": "2 Fe at 2.62 Å, 8 Mn (4 at 2.63 and 4 at 2.94 Å), 2 Si at 2.63 Å and 2 C at 2.76 Å", "Mn2": "1 C at 2.06 Å, 5 Fe at 2.57 to 2.79 Å, 3 Si (1 at 2.61, 1 at 2.66 and 1 at 2.71 Å) and 6 Mn at 2.63 to 3.02 Å", "Fe1": "2 C at 2.13 Å (164° apart), 2 Si at 2.54 Å, 6 Fe (4 at 2.56 and 2 at 2.94 Å) and 4 Mn at 2.57 Å", "Fe2": "2 C at 2.00 Å (101° apart), 2 Si at 2.35 Å, 5 Fe (2 at 2.36, 1 at 2.53 and 2 at 2.56 Å) and 4 Mn (2 at 2.69 and 2 at 2.79 Å)", "Fe3": "2 C at 2.03 Å (106° apart), 2 Si at 2.33 and 2.52 Å, 4 Fe (2 at 2.36, 1 at 2.45 and 1 at 2.94 Å) and 5 Mn (1 at 2.62, 2 at 2.66 and 2 at 2.75 Å)", "Si": "5 Fe at 2.33 to 2.54 Å and 7 Mn at 2.61 to 2.71 Å [icosahedron]", "C": "5 Fe (2 at 2.00, 2 at 2.03 and 1 at 2.13 Å) and 3 Mn (2 at 2.06 and 1 at 2.76 Å)"}, "shortest_distances_of_other_pairs_Å": {"Si–Si": 4.0}, "lowest_mixture_of_other_formulas": [{"formula": "Mn2C", "space_group": "Pnnm", "share_of_atoms": 0.357, "formation_energy_eV_per_atom": -0.077, "structure_is_by_analogy": true}, {"formula": "MnFeSi", "space_group": "Pnma", "share_of_atoms": 0.357, "formation_energy_eV_per_atom": -0.352, "structure_is_by_analogy": true}, {"formula": "Fe10Si", "space_group": "C2/m", "share_of_atoms": 0.262, "formation_energy_eV_per_atom": -0.097, "structure_is_by_analogy": true}, {"formula": "C", "share_of_atoms": 0.024}], "energy_above_that_mixture_meV_per_atom": 38}, "structure": {"cell": {"a": 10.175, "b": 8.12, "c": 7.446}, "sites": [["Mn", "4c", 0, 0.0368, 0.25], ["Mn", "16h", 0.1485, 0.1617, 0.5593], ["Fe", "4c", 0, 0.6504, 0.25], ["Fe", "8e", 0.3757, 0, 0], ["Fe", "8g", 0.1202, 0.3217, 0.25], ["Si", "8g", 0.2453, 0.5894, 0.25], ["C", "8f", 0, 0.312, 0.0332]], "relaxed_in": "r²SCAN", "before_relaxation": {"source": "a calculated one from the Materials Project", "space_group": "Cmc2_1", "cell": {"a": 9.97, "b": 7.864, "c": 7.409}, "sites": [["Mn", "4a", 0, 0.0405, 0], ["Mn", "8b", 0.1477, 0.1585, 0.2895], ["Mn", "8b", 0.149, 0.1664, 0.6651], ["Fe", "4a", 0, 0.35, 0.477], ["Fe", "8b", 0.1221, 0.3156, 0.9729], ["Fe", "8b", 0.1232, 0.494, 0.2257], ["Si", "8b", 0.2478, 0.0763, 0.9767], ["C", "4a", 0, 0.2961, 0.1825], ["C", "4a", 0, 0.3122, 0.7628]]}}, "notes_on_the_results": {"notes": ["DFT reaches this structure both by itself and after a learned potential has taken the relaxation's first steps. No distortion of lower symmetry was looked for, except any that an order of spins or orbitals brings, so the crystal may be unstable against one.", "The crystal's relaxation began in space group Cmc2_1 with 28 atoms in the primitive cell, and ended within 0.03 Å of the higher symmetry of space group Cmcm.", "The formation energy is relative to antiferromagnetic δ-Mn (lower in r²SCAN than its usual form), ferromagnetic bcc Fe, diamond Si and graphite.", "No other structure of this formula was found to lie lower."]}, "run_times": {"relaxation_and_ground_state": ["The learned potential PET-OMat, first guess at the structure, which DFT may not use (28 atoms): 9 s on 4 vCPUs (Intel Xeon).", "r²SCAN single point, 2 runs (28 atoms, 36 k-points, spin-polarised): 90 to 91 s each on 4 vCPUs (Intel Xeon).", "r²SCAN single point, 89 runs (spin-polarised): from 18 s (28 atoms, 108 k-points, light settings) to 12 min (28 atoms, 128 k-points, light settings) on 16 vCPUs (Intel Xeon), summing to 2.3 h.", "r²SCAN relaxation, 9 runs (spin-polarised): from 61 s (28 atoms, 60 k-points, 6 steps) to 5.5 min (56 atoms, 72 k-points, 9 steps) on 16 vCPUs (Intel Xeon), summing to 25 min.", "r²SCAN single point with band energies (28 atoms, 300 k-points, bands at 139 k-points, spin-polarised): 1.8 min on 16 vCPUs (Intel Xeon).", "Together these used 44 vCPU-hours."]}}